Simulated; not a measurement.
{"formula": "TaICl3", "space_group": "Immm", "property": "relaxed structure and formation energy", "method": {"name": "r²SCAN+rVV10", "program": "dft", "known_error": "On crystals of molecules or chains in our tests, it missed measured formation enthalpies by 0.07 eV per atom and volumes by 3% on average. Its competing phases and elements may have used any of our builds. Put on one zero, their energies agreed within 0.13 meV per atom in nine of ten, but about one magnetic run in fifty ended in another state."}, "notes": ["The values with spin–orbit coupling rest on a further run, with no atom moved. All the others leave it out.", "The hull is built from a list of measured and predicted phases of these elements, in the same method. Most of those were relaxed by a learned potential and then loosely by DFT, which in a few left the potential's cell as it was.", "In our tests the cohesive energies of 22 transition metals missed by 0.4 eV per atom on average, and a compound carries its elements' errors in proportion.", "A label such as Cl1 counts that element's sites, in the structure's order.", "The formation energy is relative to bcc Ta, solid I₂ and Cl₂ molecules.", "Our list of phases has no other structure of this formula, so none was compared.", "The gap of a halide in r²SCAN+rVV10 is typically 25 to 35% too narrow, by our tests."], "values": {"formation_energy_eV_per_atom": -1.357, "energy_above_hull_meV_per_atom": 17, "cohesive_energy_eV_per_atom": 4.1, "band_gap_eV": 1.45, "gap_is_direct": true, "least_direct_gap_eV": 1.45, "density_g_per_cm3": 4.92, "volume_Å3_per_atom": 27.96, "magnetic_order": "none", "formation_energy_with_spin_orbit_eV_per_atom": -1.35, "band_gap_with_spin_orbit_eV": 1.38, "least_direct_gap_with_spin_orbit_eV": 1.38, "dimensions_of_bonding": 1, "is_polar": false, "nearest_neighbours_Å": {"Ta–Cl": 2.31, "Ta–I": 2.88}, "neighbours": {"Ta": "4 Cl (2 at 2.31 and 2 at 2.43 Å), 2 I at 2.88 Å and 1 Ta at 2.94 Å [TaCl₄I₂ octahedron, angles 84 to 106°]", "I": "2 Ta at 2.88 Å (94° apart)", "Cl1": "2 Ta at 2.43 Å (74° apart)", "Cl2": "1 Ta at 2.31 Å"}, "lowest_mixture_of_other_formulas": [{"formula": "TaI2Cl2", "space_group": "Immm", "share_of_atoms": 0.5, "formation_energy_eV_per_atom": -1.111, "structure_is_from": "the Materials Project"}, {"formula": "TaCl5", "space_group": "C2/m", "share_of_atoms": 0.36, "formation_energy_eV_per_atom": -1.654, "structure_is_from": "the Materials Project"}, {"formula": "Ta2Cl5", "space_group": "Ia-3d", "share_of_atoms": 0.14, "formation_energy_eV_per_atom": -1.591, "structure_is_from": "the Materials Project"}], "energy_above_that_mixture_meV_per_atom": 17}, "structure": {"cell": {"a": 7.156, "b": 8.07, "c": 9.682}, "sites": [["Ta", "4e", 0.2943, 0, 0], ["I", "4i", 0, 0, 0.2035], ["Cl", "4j", 0.5, 0, 0.2], ["Cl", "8n", 0.2624, 0.2843, 0]], "relaxed_in": "r²SCAN+rVV10", "before_relaxation": {"source": "a calculated one, made by putting other elements into a structure from the Materials Project or the Crystallography Open Database and relaxing it with the learned potential PET-OMat", "space_group": "Immm", "cell": {"a": 7.299, "b": 8.877, "c": 10.687}, "sites": [["Ta", "4e", 0.2944, 0, 0], ["I", "4i", 0, 0, 0.1834], ["Cl", "4j", 0.5, 0, 0.1809], ["Cl", "8n", 0.2682, 0.2601, 0]]}}, "notes_on_the_results": {"notes": ["DFT reaches this structure both by itself and after a learned potential has taken the relaxation's first steps. No distortion of lower symmetry was looked for, except any that an order of spins or orbitals brings, so the crystal may be unstable against one.", "Through its 2 I and 4 Cl, Ta shares edges with 2 Ta.", "The strongest bonds, judged by their lengths, form chains, and the shortest contact between those is Cl–Cl at 3.48 Å.", "No moments survive from a start with parallel spins.", "The band gap is direct, at a point near k = (0, 0.19, 0). The valence bands are as high at a point near k = (0.12, 0.46, 0.5), to within 0.01 eV. Here k is in the reciprocal axes of the conventional cell."]}, "run_times": {"relaxation_and_ground_state": ["r²SCAN+rVV10 single point, 3 runs (10 atoms): from 6 s (3×3×3 k-mesh) to 14 s (32 k-points, spin-polarised) on 4 vCPUs, summing to 30 s.", "r²SCAN+rVV10 relaxation, 3 runs (10 atoms): from 8 s (3×3×3 k-mesh, 5 steps) to 12 s (45 k-points, 7 steps) on 4 vCPUs (AMD EPYC), summing to 30 s.", "r²SCAN+rVV10 relaxation (10 atoms, 144 k-points, 2 steps): 5 s on 16 vCPUs (AMD EPYC).", "r²SCAN+rVV10 single point with band energies (10 atoms, 45 k-points, bands at 55 k-points): 4 s on 16 vCPUs (Intel Xeon).", "r²SCAN+rVV10 single point with band energies (10 atoms, 45 k-points, bands at 28 k-points): 9 s on 4 vCPUs (AMD EPYC).", "r²SCAN+rVV10+SOC single point with band energies (10 atoms, 3×3×3 k-mesh, bands at 13 k-points): 5 s on 16 vCPUs (AMD EPYC).", "Together these used 8.3 vCPU-minutes."]}}